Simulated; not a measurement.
{"formula": "In4Sn4Bi", "space_group": "I4/mmm", "property": "orbital make-up of the electronic states", "method": {"name": "r²SCAN, with Löwdin's projections of the states", "program": "our DFT code", "known_error": "In our tests on 61 crystals, our DFT code and VASP agreed within 0.05 eV on a centre and 1 point on a share nine times in ten, but another choice of orbitals often changes a share by 10 to 60% of itself, and typically moves a centre by 0.1 eV, or by 0.3 for an early metal's d and 0.7 for a metal's p."}, "notes": ["Our DFT code projects the states on free atoms' orbitals, made orthogonal by Löwdin's method, and our own script averages over energy, so counts and shares are approximate.", "A shell's centre is the mean energy of the middle 80% of its filled states, over all its element's atoms, and its marks are the means around their 10% and 90% points. Its count includes its share of the bonds, so a formally empty shell has one too.", "Energies are from the Fermi level, and states are counted down to −17 eV. A shell may have gaps between its marks, so its centre is a mean and needn't be a level. Weight in a distant band can pull a mark far out, and the centre too.", "Densities of states are of both spins, and are converged to about 5%, except beside narrow peaks and in dips. Those at the Fermi level are averaged over about 0.1 eV, so beside a steep edge they take in its tail.", "The rest of the states lies in shells that aren't named, such as most elements' outer s, or in no orbital, as between the atoms.", "These states are calculated without spin–orbit coupling, which would split Bi 6p, In 5p and Sn 5p.", "The remaining notes are on the crystal's structure and ground state.", "r²SCAN puts grey tin, the reference for Sn, about 0.1 eV per atom too far below white tin, the metal (against the real difference in Mehl et al., arXiv:2010.07168). So a metal's formation energy can be about 0.1 eV too high for each Sn atom, as our fit to measured intermetallics also finds, with a wide scatter. That changes its energy above the hull only where elemental Sn is a competing phase."], "structure": {"cell": {"a": 9.958, "c": 5.001}, "sites": [["In", "8i", 0.3362, 0, 0], ["Sn", "8h", 0.3314, 0.3314, 0], ["Bi", "2a", 0, 0, 0]], "relaxed_in": "r²SCAN", "starting_structure": "a calculated one from the Alexandria database"}, "values": {"filled_shells": {"In 5s": {"electrons_per_atom": 1.4, "centre_eV": -4.43, "lower_mark_eV": -8.3, "upper_mark_eV": -1.0}, "In 5p": {"electrons_per_atom": 1.6, "centre_eV": -4.05, "lower_mark_eV": null, "upper_mark_eV": -0.7}, "Sn 5s": {"electrons_per_atom": 1.7, "centre_eV": -6.49, "lower_mark_eV": -9.3, "upper_mark_eV": -1.9}, "Sn 5p": {"electrons_per_atom": 2.2, "centre_eV": -3.11, "lower_mark_eV": -7.9, "upper_mark_eV": -0.6}, "Bi 6s": {"electrons_per_atom": 1.8, "centre_eV": -10.81, "lower_mark_eV": -12.1, "upper_mark_eV": -4.6}, "Bi 6p": {"electrons_per_atom": 3.0, "centre_eV": -3.0, "lower_mark_eV": -7.4, "upper_mark_eV": -0.6}}, "states_at_the_fermi_level_per_eV_per_atom": 0.46, "mean_states_per_eV_per_atom_in_ranges_from_the_fermi_level": {"−1.5 to 0 eV": 0.46, "−0.3 to 0 eV": 0.41, "0 to 0.3 eV": 0.52, "0 to 1.5 eV": 0.53}, "shares_at_the_fermi_level_percent": {"Sn 5p": 37, "In 5p": 27, "In 5s": 12, "Bi 6p": 12, "Sn 5s": 8, "Bi 6s": 1, "the rest": 3}, "states_at_the_fermi_level_per_eV_per_atom_of_its_element": {"In 5s": 0.13, "In 5p": 0.27, "Sn 5s": 0.081, "Sn 5p": 0.38, "Bi 6s": 0.04, "Bi 6p": 0.49}}, "ground_state": {"method": "r²SCAN", "program": "our DFT code", "energy_above_hull_meV_per_atom": 147, "magnetic_order": "none"}, "notes_on_the_results": {"notes": ["Part of In 5p lies far down, among the s bands, which pull its lower mark down to −9.2 eV, so that isn't given as a value.", "Within 1.5 eV of the Fermi level the density of states, per eV and atom and averaged over about 0.1 eV, is highest (0.60) at +1.45 eV. Within 1.5 eV of the Fermi level it is lowest (0.34) at −1.35 eV."]}, "run_times": {"this_property": ["Our DFT code, r²SCAN single point with density of states (9 atoms, 8×8×8 k-mesh, 15×15×15 k-mesh for the density of states): 35 s on 16 vCPUs (AMD EPYC)."]}}